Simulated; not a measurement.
{"formula": "Tl3Pu2ZrTe6", "space_group": "C2/m", "property": "relaxed structure and formation energy", "method": {"name": "r²SCAN+rVV10", "program": "dft", "known_error": "On compounds of Pa to Cm in our tests, with or without rVV10, it missed over 50 measured formation enthalpies by 0.07 to 0.08 eV per atom and 147 volumes by 2.2% on average."}, "notes": ["A learned potential took the relaxation's first steps, and DFT finished it. No distortion of lower symmetry was looked for, except any that an order of spins or orbitals brings, so the crystal may be unstable against one.", "The values with spin–orbit coupling rest on a further run, with no atom moved and the spins started along c. All the others leave it out. With Pa to Cm we haven't tested the coupling's effect on the formation energy against measurement, and it can differ much between functionals and between programs.", "The hull is built from a list of measured and predicted phases of these elements, in the same method. Most of those were relaxed by a learned potential and then loosely by DFT, which in a few left the potential's cell as it was.", "In our tests the cohesive energies of 22 transition metals missed by 0.4 eV per atom on average, and a compound carries its elements' errors in proportion.", "In our tests the cohesive energies of Th to Cm missed by up to 1 eV per atom.", "Without spin–orbit coupling, which lowers free atoms of Tl, Pb, Bi and Po, the cohesive energy is too high.", "The density takes Pu's mass number as 244.", "A label such as Tl1 counts that element's sites, in the structure's order.", "Our list of phases has no other structure of this formula, so none was compared.", "A partly filled 5f shell has several states in r²SCAN, and a calculation can end in one that is up to 0.1 eV per atom above the lowest, with another gap and another ranking of the magnetic orders. In our tests, r²SCAN's volumes for metals with moments on plutonium ran from 6% too small to 10% too large.", "The moments on plutonium are the spins alone, without the orbital moment, which opposes the spin and is usually as large or larger. The real moments on plutonium, and their order, may be quite different, and in many such metals they vanish. With five 5f electrons plutonium's real moment is about 1 μB at most, and with six it is zero, so a larger spin here doesn't mean a larger real moment.", "Plutonium has no stable isotope, so this crystal is radioactive.", "r²SCAN+rVV10 can choose the wrong magnetic order, or give one to a crystal that really has none."], "caution": "Some of these results are doubtful; see the notes after them.", "values": {"formation_energy_eV_per_atom": -0.957, "energy_above_hull_meV_per_atom": 12, "cohesive_energy_eV_per_atom": 3.91, "band_gap_eV": 0.06, "gap_is_direct": false, "least_direct_gap_eV": 0.08, "density_g_per_cm3": 8.0, "volume_Å3_per_atom": 33.87, "magnetic_order": "ferromagnetic", "kind_of_order_is_decided_in_this_method": false, "net_moment_μB_per_formula_unit": 11.0, "formation_energy_with_spin_orbit_eV_per_atom": -0.901, "band_gap_with_spin_orbit_eV": 0.0, "dimensions_of_bonding": 3, "is_polar": false, "nearest_neighbours_Å": {"Zr–Te": 2.95, "Pu–Te": 3.14, "Tl–Te": 3.38}, "neighbours": {"Tl1": "6 Te (4 at 3.38 and 2 at 3.50 Å) [TlTe₆ octahedron, angles 76 to 104°]", "Tl2": "6 Te (2 at 3.39, 2 at 3.40 and 2 at 3.49 Å) [TlTe₆ octahedron, angles 75 to 102°]", "Pu": "6 Te (2 at 3.14, 2 at 3.15 and 2 at 3.16 Å) [PuTe₆ octahedron, angles 83 to 93°]", "Zr": "6 Te (4 at 2.95 and 2 at 2.99 Å) [ZrTe₆ octahedron]", "Te1": "1 Zr at 2.99 Å, 2 Pu at 3.15 Å and 3 Tl (2 at 3.40 and 1 at 3.50 Å)", "Te2": "1 Zr at 2.95 Å, 2 Pu at 3.14 and 3.16 Å and 3 Tl (1 at 3.38, 1 at 3.39 and 1 at 3.49 Å)"}, "lowest_mixture_of_other_formulas": [{"formula": "TlPuTe2", "space_group": "R-3m", "share_of_atoms": 0.667, "formation_energy_eV_per_atom": -1.043, "structure_is_from": "Alexandria"}, {"formula": "TlZrTe2", "space_group": "P-3m1", "share_of_atoms": 0.333, "formation_energy_eV_per_atom": -0.822, "structure_is_from": "Alexandria"}], "energy_above_that_mixture_meV_per_atom": 12}, "structure": {"cell": {"a": 7.592, "b": 13.257, "c": 8.478, "beta": 107.7}, "sites": [["Tl", "2a", 0, 0, 0], ["Tl", "4g", 0, 0.3268, 0], ["Pu", "4h", 0, 0.1642, 0.5], ["Zr", "2d", 0, 0.5, 0.5], ["Te", "4i", 0.26, 0, 0.722], ["Te", "8j", 0.2279, 0.343, 0.714]], "relaxed_in": "r²SCAN+rVV10", "before_relaxation": {"source": "a calculated one from the Alexandria database", "space_group": "C2/m", "cell": {"a": 7.624, "b": 13.171, "c": 8.566, "beta": 107.2}, "sites": [["Tl", "2a", 0, 0, 0], ["Tl", "4g", 0, 0.3286, 0], ["Pu", "4h", 0, 0.1658, 0.5], ["Zr", "2d", 0, 0.5, 0.5], ["Te", "4i", 0.2559, 0, 0.7159], ["Te", "8j", 0.2286, 0.3416, 0.7111]]}}, "notes_on_the_results": {"notes": ["Through its 6 Te, each Tl shares edges with 6 Tl, 4 Pu and 2 Zr, and corners with 4 Pu and 2 Zr. Through its 6 Te, Pu shares edges with 6 Tl, 3 Pu and 3 Zr, and corners with 6 Tl. Through its 6 Te, Zr shares edges with 6 Tl and 6 Pu, and corners with 6 Tl.", "The formation energy is relative to hcp Tl, distorted δ-Pu (not its usual form, antiferromagnetic in r²SCAN+rVV10, unlike the real metal), ω-Zr (lower in r²SCAN+rVV10 than its usual form) and trigonal Te.", "The magnetic order is undecided, since an order that lay near or below parallel spins in rougher runs has no final run on this structure.", "A distortion to a lower symmetry strains the crystal by up to 1.1% and shifts atoms by up to 0.02 Å, which is averaged out in the structure that is given. Before that averaging, Pu has 6 Te at 3.12 to 3.17 Å.", "The band gap is indirect, from the zone-boundary point k = (0, 0, 0.5) to a point near k = (0.62, 0.33, −0.37). Both edges of the gap belong to the majority spin. The least direct gap within one spin lies at a point near k = (0.61, 0.4, −0.34). Here k is in the reciprocal axes of the conventional cell.", "With spin–orbit coupling it has no gap, as the valence and conduction bands, of both spins together, overlap by at least 0.03 eV.", "In r²SCAN+rVV10, a gap as narrow as this crystal's is often half the real one, or less."]}, "run_times": {"relaxation_and_ground_state": ["The learned potential PET-OMat, first guess at the structure, which DFT may not use (12 atoms): 14 s on 4 vCPUs (AMD EPYC).", "r²SCAN+rVV10 single point (12 atoms, 3×3×3 k-mesh, spin-polarised): 4.7 min on 4 vCPUs (Intel Xeon).", "r²SCAN+rVV10 single point, 16 runs (spin-polarised, light settings): from 39 s (12 atoms, 120 k-points) to 10 min (24 atoms, 90 k-points) on 16 vCPUs, summing to 67 min.", "r²SCAN+rVV10 single point, 4 runs (spin-polarised): from 11 min (24 atoms, 60 k-points, light settings) to 19 min (24 atoms, 90 k-points, light settings) on 32 vCPUs (Intel Xeon), summing to 60 min.", "r²SCAN+rVV10 relaxation, with its SCF unconverged, 4 runs (spin-polarised): from 3.7 min (12 atoms, 100 k-points) to 36 min (24 atoms, 120 k-points) on 16 vCPUs (Intel Xeon), summing to 78 min.", "r²SCAN+rVV10 relaxation, 4 runs (spin-polarised): from 23 min (12 atoms, 100 k-points, 8 steps) to 90 min (24 atoms, 120 k-points, 4 steps) on 32 vCPUs (Intel Xeon), summing to 4.0 h.", "r²SCAN+rVV10 relaxation, 3 runs (spin-polarised, 2 steps): from 8.5 min (12 atoms, 240 k-points) to 27 min (24 atoms, 144 k-points) on 16 vCPUs (Intel Xeon), summing to 44 min.", "r²SCAN+rVV10 single point, with its SCF unconverged (12 atoms, 252 k-points, spin-polarised): 12 min on 16 vCPUs (Intel Xeon).", "r²SCAN+rVV10 single point with band energies, with its SCF unconverged, 6 runs (12 atoms, 252 k-points, spin-polarised): from 10 min to 35 min (both of those: bands at 76 k-points) on 16 vCPUs (Intel Xeon), summing to 2.1 h.", "r²SCAN+rVV10 single point with band energies, 3 runs (12 atoms, 252 k-points, spin-polarised): from 16 min (bands at 342 k-points) to 18 min (bands at 76 k-points) on 32 vCPUs (Intel Xeon), summing to 51 min.", "r²SCAN+rVV10 single point with band energies (12 atoms, 80 k-points, bands at 21 k-points, spin-polarised): 11 min on 16 vCPUs (Intel Xeon).", "r²SCAN+rVV10+SOC single point with band energies (12 atoms, 80 k-points, bands at 21 k-points): 25 min on 16 vCPUs (Intel Xeon).", "Together these used 284 vCPU-hours."]}}